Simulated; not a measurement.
{"title": "NH₃ breaking the Si–Si back bond of (*Si)₃SiH, on Si(111), with one H on each top Si atom", "sort": "cleavage of a back bond", "process": "chemical etching, by neutral molecules or atoms in a vacuum, with no ions, light or solvent", "equation": "(*Si)₃SiH + NH₃(g) → (*Si)₂SiH(NH₂) + *SiH", "notation": "A star marks an atom that is bound to the rest of the solid, a dot a dangling bond, and (g) one molecule or atom in the gas.", "surface": "Si(111), with one H on each top Si atom.", "molecules": ["NH₃, ammonia"], "series": [{"series": "A molecule breaks one of a surface atom's bonds (the proton's relay: none; the surface: Si(111), with one H on each top Si atom; the site: 1; the bond: to *Si (a back bond); the atom's end groups: H; the atom's bonds to the solid: 3)", "what_changes": "the etchant", "here": "NH₃"}, {"series": "A molecule breaks one of a surface atom's bonds (the etchant: NH₃; the proton's relay: none; the atom's end groups: H; the atom's bonds to the solid: 3; the kind of bond: one to the solid)", "what_changes": "the surface and its site, and where an atom has unlike bonds the one that breaks", "here": "Si(111), with one H on each top Si atom; site 1; (*Si)₃SiH; bond to *Si (a back bond)"}], "method": {"slab": "The slab was cut from the bulk crystal, with 3 bilayers and an H-capped back. The lowest bilayer and its H are held. For this record DFT relaxed all but the 27 held atoms of the slab's 72 (Si₅₄H₁₈), in a periodic cell of 11.53 by 11.53 Å at 120° (1.15 nm²) that is 25 Å high.", "dft": "Plane-wave PAW DFT, with a cutoff of 510 eV (around which the plane waves fade out), a 2×2 mesh of k-points shifted from Γ by 0.5 and 0.5 of a step, Gaussian smearing of 0.01 eV and a dipole correction. Each gas is one molecule in a box, at the same cutoff. Structures were converged on r²SCAN+rVV10's own forces, to 0.03 eV/Å unless a doubt says otherwise, by our optimiser, in which a learned potential only chooses the next point. Each energy is then a single point with a search for lower electronic states, magnetic ones included. The values in HSE06-D3(BJ), rev-vdW-DF2, RPBE and ωB97M-V are such single points on r²SCAN+rVV10's structures, and not those methods' own minima or saddles. RPBE has no dispersion term, so can put a state that dispersion binds, as it does a large adsorbed molecule, far too high.", "search": "Paths were searched with the potential PET-MAD (PET-MAD-S 1.6, learned from r²SCAN without spin), with D3(BJ) added. From 3 choices of reacting atoms it relaxed 101 poses with the bonds half made, tried to climb from 7 of them to saddles, and drove the bonds from 10 other starts, and found 10 paths, repeats included. 2 of the lowest paths were then tried in DFT. The record gives one that runs downhill from the gas if there is one, and otherwise the lowest, preferring those without side reactions. Each saddle has a negative curvature in DFT, and was followed down on both sides. A lower path, or another reaction altogether, may exist. Any barrier between the gas and the path's start wasn't searched for in DFT. Beside those counts, a second search from 27 new starts, with another learned potential, offered DFT one further path. The lowest product was also sought by a second search, from new starts.", "clusters": "A value “on a cluster” is the slab's in ωB97M-V, plus the named method's less ωB97M-V's on H19NSi7, which is cut from each structure around the reacting atoms, with H on its 13 cut bonds. A gas is its own cluster. Those runs are the DFT code's, all-electron and scalar-relativistic, with the functionals in x2c-TZVPPall with added diffuse functions, and with no counterpoise correction. CCSD(T) is on restricted Hartree–Fock orbitals, with a frozen core and frozen natural orbitals, in x2c-TZVPPall, and MP2 adds the step to x2c-QZVPPall with diffuse functions, without extrapolating. Whatever the cluster leaves out, such as most of a molecule's binding by dispersion, stays the hybrid's. As a test of the cut, the change from r²SCAN+rVV10 to ωB97M-V in the barrier differs by 0.01 eV between cluster and slab, or 0% of that value. The lowest product has a cluster of its own, around its reacting atoms and any other changed bonds, which is cut from the surface before the step too. No test of that cut is given.", "zero_point_terms": "They are harmonic, from the vibrations of 14 atoms at and around the reacting bonds, with all the others held.", "warnings": "The optimiser's points go through the program's interface for dynamics, which can warn of a trajectory's energy whenever the search jumps to an unrelated structure. A real change of electronic state at a given structure shows against its single point, and is then listed as a doubt."}, "known_errors": ["Where 17 saddles from the same search were set against experiments, mostly for small molecules on silicon and metals, r²SCAN+rVV10's energy from the gas was off by 0.38 eV on average (70% of their mean size), and too low in 16. Against seven measured activation energies of eliminations from silanes, halodisilanes and germanes in the gas, r²SCAN+rVV10 with zero-point terms was off by 0.18 eV on average (8%), and missed our mark on the changes between like reactions (0.28 eV off, or about 100% of their mean size). On those molecules ωB97M-V (7%) and CCSD(T) (5%) met our marks. The highest step of one atom's removal didn't predict the measured activation energies of eight whole etches of Si and SiO₂, and missed our mark. Three of those, all by halogens or their atoms, had a stage for which no path to a stable product was found, and the other five were off by 0.8 eV on average (about 80%).", "In a random 44 steps with a whole barrier, a harder search from another seed moved that by a mean 0.04 eV (3%), and lowered no highest saddle by over 0.05 eV, but in two it found only a barrier 0.3 or 0.5 eV (5 or 48%) higher. Of eight with a partial or stray path, it lowered one by 1.05 eV (75% of those barriers' mean). Of 11 with no barrier, it gave a saddle in one. ", "Energies are electronic ones, extrapolated to no smearing, with no zero-point, thermal or entropy terms and no spin–orbit coupling. They hold for this slab and coverage, and the slab's size wasn't varied for this case."], "reacting_bonds": {"mechanism_searched": "The reacting Si atom gains NH₂, and the Si atom from which it parts gains H.", "site_and_mechanism": "directly", "bonds_to_form": ["Si46–N73", "Si37–H74"], "bonds_to_break": ["N73–H74", "Si46–Si37"]}, "outcome": "One saddle was found on the path.", "values": [{"quantity": "barrier", "definition": "The energy of the saddle less that of the path's start.", "eV": {"r²SCAN+rVV10": 1.78, "CCSD(T) on a cluster": 2.01, "HSE06-D3(BJ)": 1.83, "rev-vdW-DF2": 1.74, "RPBE": 2.07, "ωB97M-V": 1.93}, "agreement": "The slab's 4 methods with dispersion span 0.19 eV, or 11% of r²SCAN+rVV10's value.", "zero_point_term_to_add_eV": {"r²SCAN+rVV10": -0.09}}, {"quantity": "saddle's energy from the gas", "definition": "The energy of the saddle less that of the reactants apart. It's negative where the saddle lies below the gas's level.", "eV": {"r²SCAN+rVV10": 1.67, "CCSD(T) on a cluster": 1.89, "HSE06-D3(BJ)": 1.71, "rev-vdW-DF2": 1.63, "RPBE": 2.16, "ωB97M-V": 1.79}, "agreement": "The slab's 4 methods with dispersion agree on the sign, and span 0.16 eV, or 10% of r²SCAN+rVV10's value. RPBE, without dispersion, has the same sign as r²SCAN+rVV10.", "zero_point_term_to_add_eV": {"r²SCAN+rVV10": -0.06}}, {"quantity": "reverse barrier", "definition": "The energy of the saddle less that of the path's end.", "eV": {"r²SCAN+rVV10": 1.02, "CCSD(T) on a cluster": 1.23, "HSE06-D3(BJ)": 1.03, "rev-vdW-DF2": 0.97, "RPBE": 0.95, "ωB97M-V": 1.27}, "agreement": "The slab's 4 methods with dispersion span 0.30 eV, or 29% of r²SCAN+rVV10's value.", "zero_point_term_to_add_eV": {"r²SCAN+rVV10": -0.03}}, {"quantity": "largest rise", "definition": "Each method's own largest rise from one state to a later one, between the reactants and the products, among the states that it calculated. In r²SCAN+rVV10 it's from the path's start to the saddle.", "eV": {"r²SCAN+rVV10": 1.78, "CCSD(T) on a cluster": 2.01, "HSE06-D3(BJ)": 1.83, "rev-vdW-DF2": 1.74, "RPBE": 2.16, "ωB97M-V": 1.93}, "agreement": "The slab's 4 methods with dispersion span 0.19 eV, or 11% of r²SCAN+rVV10's value.", "zero_point_term_to_add_eV": {"r²SCAN+rVV10": -0.09}}, {"quantity": "adsorption energy", "definition": "The energy of the path's start less that of the reactants apart. It's negative where the gas binds, before it reacts. Only places near the reacting sites were searched.", "eV": {"r²SCAN+rVV10": -0.11, "CCSD(T) on a cluster": -0.12, "HSE06-D3(BJ)": -0.13, "rev-vdW-DF2": -0.11, "RPBE": 0.09, "ωB97M-V": -0.14}, "agreement": "The slab's 4 methods with dispersion agree on the sign, and span 0.03 eV, or 27% of r²SCAN+rVV10's value. RPBE, without dispersion, has the opposite sign to r²SCAN+rVV10.", "zero_point_term_to_add_eV": {"r²SCAN+rVV10": 0.03}}, {"quantity": "reaction energy", "definition": "The energy of the path's end less that of the reactants apart. It's negative where the step releases energy. The product is the minimum in which this path ends, and may not be the lowest.", "eV": {"r²SCAN+rVV10": 0.65, "CCSD(T) on a cluster": 0.66, "HSE06-D3(BJ)": 0.68, "rev-vdW-DF2": 0.65, "RPBE": 1.21, "ωB97M-V": 0.52}, "agreement": "The slab's 4 methods with dispersion agree on the sign, and span 0.16 eV, or 25% of r²SCAN+rVV10's value. RPBE, without dispersion, has the same sign as r²SCAN+rVV10.", "zero_point_term_to_add_eV": {"r²SCAN+rVV10": -0.03}}, {"quantity": "reaction energy to the lowest product found", "definition": "The same equation's energy, to the lowest product of a separate search over sites and conformers, which a learned potential proposed and DFT relaxed. No path to that product was calculated. This case's series take this value. Its route or site: directly. In it Si45 is bonded to H74, Si30, Si54 and Si48; Si46 is bonded to H64, N73, Si43 and Si37; N73 is bonded to H75, H76 and Si46; H74 is bonded to Si45.", "eV": {"r²SCAN+rVV10": 0.53, "CCSD(T) on a cluster": 0.58, "HSE06-D3(BJ)": 0.59, "rev-vdW-DF2": 0.55, "RPBE": 1.1, "ωB97M-V": 0.47}, "agreement": "The slab's 4 methods with dispersion agree on the sign, and span 0.12 eV, or 23% of r²SCAN+rVV10's value. RPBE, without dispersion, has the same sign as r²SCAN+rVV10."}], "rate_constants": {"about": "log₁₀ of rates in s⁻¹ over one saddle at one site, by harmonic transition-state theory. Each takes its method's energies, and r²SCAN+rVV10's quantum vibrations of the atoms that the zero-point terms cover, with those under 50 cm⁻¹ raised to that. The spread is that of the methods with dispersion. It isn't the whole error, since tunnelling, other paths, anharmonic motion and the other atoms' entropy are left out. None is given where a barrier is too low for the theory, or from a molecule that the method binds by under 3kT. They haven't been checked against measurements, and aren't rates of growth or etching.", "tables": [{"of": "From the gas over the saddle. It's for a free site and an ideal gas at 1 Torr, and holds while adsorbed molecules mostly desorb again. None is given where they would mostly fill the site.", "rates": [{"celsius": 25, "log10_per_second": {"r²SCAN+rVV10": -24.7, "CCSD(T) on a cluster": -28.5, "HSE06-D3(BJ)": -25.4, "rev-vdW-DF2": -24.0, "RPBE": -33.0, "ωB97M-V": -26.8}, "spread_in_decades": 4.5}, {"celsius": 250, "log10_per_second": {"r²SCAN+rVV10": -13.1, "CCSD(T) on a cluster": -15.2, "HSE06-D3(BJ)": -13.5, "rev-vdW-DF2": -12.7, "RPBE": -17.8, "ωB97M-V": -14.3}, "spread_in_decades": 2.5}, {"celsius": 600, "log10_per_second": {"r²SCAN+rVV10": -6.7, "CCSD(T) on a cluster": -8.0, "HSE06-D3(BJ)": -7.0, "rev-vdW-DF2": -6.5, "RPBE": -9.6, "ωB97M-V": -7.4}, "spread_in_decades": 1.5}]}, {"of": "From the path's start over the saddle. The molecule can desorb instead, so this doesn't rank gases by how readily they react.", "rates": [{"celsius": 25, "log10_per_second": {"r²SCAN+rVV10": -17.7, "CCSD(T) on a cluster": -21.7, "HSE06-D3(BJ)": -18.6, "rev-vdW-DF2": -17.1, "RPBE": null, "ωB97M-V": -20.2}, "spread_in_decades": 4.6}]}, {"of": "Backwards from the path's end over the saddle.", "rates": [{"celsius": 25, "log10_per_second": {"r²SCAN+rVV10": -4.5, "CCSD(T) on a cluster": -8.2, "HSE06-D3(BJ)": -4.7, "rev-vdW-DF2": -3.8, "RPBE": -3.4, "ωB97M-V": -8.7}, "spread_in_decades": 4.9}, {"celsius": 250, "log10_per_second": {"r²SCAN+rVV10": 2.6, "CCSD(T) on a cluster": 0.5, "HSE06-D3(BJ)": 2.5, "rev-vdW-DF2": 3.0, "RPBE": 3.3, "ωB97M-V": 0.2}, "spread_in_decades": 2.8}, {"celsius": 600, "log10_per_second": {"r²SCAN+rVV10": 6.4, "CCSD(T) on a cluster": 5.2, "HSE06-D3(BJ)": 6.4, "rev-vdW-DF2": 6.7, "RPBE": 6.8, "ωB97M-V": 5.0}, "spread_in_decades": 1.7}]}]}, "states": {"about": "All of these are r²SCAN+rVV10's, unless a key names another method. An atom's number is its place in the cell, and a bonded neighbour is any atom within about 1.3 times the sum of the covalent radii, which at a saddle can be a mere contact. Energies count from the surface before the step, with any arriving gas far away. An imaginary wavenumber is from DFT's curvature along a direction that the optimiser's model gave, so its size is a lower limit. Stiff vibrations are the harmonic ones above 1300 cm⁻¹, of the atoms around the reacting bonds alone. Bader's charges are left out where their basins were doubtful, and on a slab with covalent bonds between like atoms, where their signs can mislead. Löwdin's are on another scale, and are too positive by the electrons that their orbitals miss, as their mean shows. A slab's gap and edges are those of the whole thin slab at its k-points, surface states and underside included, so they aren't the material's own. Those points omit Γ, so they can overstate even the slab's gap, and serve only to compare states. Where a molecule has no bound empty level, its LUMO is a state of its box. The dipole is the whole cell's, and is positive where its positive end is on top.", "in_order": [{"state": "the surface before the step", "is": "a minimum", "lengths_Å": {"Si46–Si37": 2.35}, "stiff_vibrations_per_cm": [2144, 2144, 2148], "bonded_neighbours_Å": {"Si37": "Si46 2.35, Si50 2.35, Si49 2.35, Si31 2.35", "Si46": "H64 1.50, Si37 2.35, Si45 2.35, Si43 2.35"}, "loewdin_charges_e": {"Si37": 0.02, "Si46": 0.15, "mean of all atoms": 0.04}, "gap_eV": {"r²SCAN+rVV10": 1.42, "HSE06-D3(BJ)": 1.85}, "band_edges_from_the_vacuum_eV": {"r²SCAN+rVV10": {"highest_filled": -5.04, "lowest_empty": -3.62}, "HSE06-D3(BJ)": {"highest_filled": -5.27, "lowest_empty": -3.42}}, "dipole_e_Å": 0.0}, {"state": "the arriving gas", "is": "a molecule of NH₃", "lengths_Å": {"N73–H74": 1.01}, "stiff_vibrations_per_cm": [1669, 1671, 3472, 3592, 3593], "bonded_neighbours_Å": {"N73": "H75 1.01, H74 1.01, H76 1.01", "H74": "N73 1.01"}, "loewdin_charges_e": {"N73": -0.82, "H74": 0.33, "mean of all atoms": 0.04}, "homo_lumo_gap_eV": {"r²SCAN+rVV10": 6.23, "HSE06-D3(BJ)": 6.76}}, {"state": "the path's start", "is": "a minimum", "energy_eV": -0.11, "lengths_Å": {"Si46–N73": 3.83, "Si37–H74": 4.29, "N73–H74": 1.01, "Si46–Si37": 2.35}, "stiff_vibrations_per_cm": [1662, 1663, 2164, 2166, 2168, 3461, 3585, 3586], "bonded_neighbours_Å": {"Si37": "Si50 2.35, Si46 2.35, Si49 2.35, Si31 2.37", "Si46": "H64 1.49, Si45 2.34, Si43 2.35, Si37 2.35", "N73": "H74 1.01, H75 1.01, H76 1.01", "H74": "N73 1.01"}, "loewdin_charges_e": {"Si37": 0.03, "Si46": 0.16, "N73": -0.81, "H74": 0.32, "mean of all atoms": 0.04}, "gap_eV": {"r²SCAN+rVV10": 1.42, "HSE06-D3(BJ)": 1.85}, "dipole_e_Å": 0.3}, {"state": "the saddle", "is": "a saddle", "energy_eV": 1.67, "lengths_Å": {"Si46–N73": 1.81, "Si37–H74": 1.73, "N73–H74": 1.31, "Si46–Si37": 3.37}, "angles_deg": {"H74–N73–Si46": 86, "Si37–Si46–N73": 64, "N73–H74–Si37": 177, "Si46–Si37–H74": 34}, "imaginary_wavenumber_per_cm": 990, "stiff_vibrations_per_cm": [1319, 1560, 2106, 2110, 2155, 3472, 3575], "bonded_neighbours_Å": {"Si37": "H74 1.73, Si31 2.32, Si50 2.32, Si49 2.32", "Si46": "H64 1.49, N73 1.81, Si43 2.33, Si45 2.33", "N73": "H75 1.01, H76 1.01, H74 1.31, Si46 1.81", "H74": "N73 1.31, Si37 1.73"}, "loewdin_charges_e": {"Si37": -0.21, "Si46": 0.56, "N73": -0.72, "H74": 0.16, "mean of all atoms": 0.04}, "gap_eV": {"r²SCAN+rVV10": 1.2, "HSE06-D3(BJ)": 1.63}, "dipole_e_Å": 0.36}, {"state": "the path's end", "is": "a minimum", "energy_eV": 0.65, "lengths_Å": {"Si46–N73": 1.74, "Si37–H74": 1.49, "N73–H74": 2.52, "Si46–Si37": 3.38}, "stiff_vibrations_per_cm": [1570, 2089, 2142, 2145, 2148, 3513, 3598], "bonded_neighbours_Å": {"Si37": "H74 1.49, Si31 2.31, Si49 2.33, Si50 2.33", "Si46": "H64 1.50, N73 1.74, Si43 2.36, Si45 2.36", "N73": "H75 1.01, H76 1.01, Si46 1.74", "H74": "Si37 1.49"}, "loewdin_charges_e": {"Si37": 0.18, "Si46": 0.62, "N73": -0.86, "H74": -0.1, "mean of all atoms": 0.04}, "gap_eV": {"r²SCAN+rVV10": 1.49, "HSE06-D3(BJ)": 1.91}, "dipole_e_Å": 0.2}]}, "structures": {"about": "Positions in Å of the reacting groups and the atoms that hold them, with the vacuum along +z. The minima and saddles are r²SCAN+rVV10's. The slab is periodic in its plane, so two bonded atoms may be printed a cell apart.", "the path's start": "Si31 5.77 5.55 11.45; Si37 5.77 5.55 13.82; Si43 1.92 5.55 13.76; Si45 3.84 2.22 13.76; Si46 3.83 4.43 14.54; Si49 7.70 4.43 14.54; Si50 5.77 7.78 14.54; H64 3.77 4.39 16.03; N73 5.77 5.54 17.65; H74 6.61 6.00 18.00; H75 4.99 6.01 18.09; H76 5.78 4.60 18.02", "the saddle": "Si31 5.76 5.54 11.40; Si37 5.73 5.52 13.71; Si43 1.87 5.55 13.82; Si45 3.81 2.17 13.82; Si46 3.06 3.98 15.07; Si49 7.67 4.49 14.46; Si50 5.80 7.72 14.46; H64 2.07 3.41 16.03; N73 4.27 4.67 16.23; H74 4.93 5.05 15.16; H75 3.97 5.46 16.79; H76 4.79 4.01 16.80", "the path's end": "Si31 5.84 5.59 11.32; Si37 5.79 5.56 13.63; Si43 1.84 5.50 13.86; Si45 3.76 2.17 13.86; Si46 3.18 4.06 15.16; Si49 7.61 4.40 14.50; Si50 5.70 7.71 14.50; H64 2.15 3.45 16.08; N73 4.42 4.77 16.16; H74 4.50 4.81 13.64; H75 4.15 5.61 16.67; H76 4.89 4.14 16.80"}, "run_times": ["search for the step's paths with the learned potential PET-MAD and D3(BJ) (76 atoms): 1,214 s on 16 vCPUs (AMD EPYC).", "starts for a second search with the learned potential PET-MAD and D3(BJ) (76 atoms): 228 s on 8 vCPUs (AMD EPYC).", "searches for saddles and their ends with a learned potential, and not DFT (76 atoms): 28 s on one shared H100.", "single points on a second search's paths with the learned potential PET-MAD and D3(BJ) (76 atoms): 34 s on 4 vCPUs (AMD EPYC).", "r²SCAN+rVV10 relaxation, with the learned potential PET-MAD choosing the steps, 7 runs (72 to 76 atoms): 25 to 57 s each on 16 vCPUs (AMD EPYC, Intel Xeon).", "r²SCAN+rVV10 single point, with a search for lower electronic states, 10 runs (72 to 76 atoms): 41 to 76 s each on 16 vCPUs (AMD EPYC).", "r²SCAN+rVV10 relaxation of a molecule in the DFT code, with the learned potential PET-MAD choosing the steps (4 atoms): 12 s on 8 vCPUs (AMD EPYC).", "r²SCAN+rVV10 single point of a molecule in the DFT code, with a search for lower electronic states (4 atoms): 12 s on 8 vCPUs (AMD EPYC).", "r²SCAN+rVV10 search for saddles and their ends in the DFT code, with the learned potential PET-MAD choosing the steps (76 atoms): 329 s on 16 vCPUs (AMD EPYC).", "search for the lowest product with the learned potential PET-MAD and D3(BJ) (76 atoms): 295 s on 16 vCPUs (AMD EPYC).", "first guesses at the step's saddles with the learned potential PET-MAD and D3(BJ) (76 atoms): 220 s on 16 vCPUs (AMD EPYC).", "relaxations with a learned potential, and not DFT (76 atoms): 50 s on one shared H100.", "checks of the proposed structures with the learned potential PET-MAD and D3(BJ) (76 atoms): 13 s on 8 vCPUs (AMD EPYC).", "rev-vdW-DF2 single point, with a search for lower electronic states, 2 runs (72 to 76 atoms): 28 to 41 s each on 16 vCPUs (AMD EPYC).", "RPBE single point, with a search for lower electronic states, 2 runs (72 to 76 atoms): 20 to 42 s each on 16 vCPUs (AMD EPYC).", "HSE06-D3(BJ) single point, with a search for lower electronic states (76 atoms): 15 s on one H100.", "ωB97M-V single point, with a search for lower electronic states (76 atoms): 33 s on one H100.", "rev-vdW-DF2 single point of a molecule in the DFT code, with a search for lower electronic states (4 atoms): 10 s on 8 vCPUs (AMD EPYC).", "RPBE single point of a molecule in the DFT code, with a search for lower electronic states (4 atoms): 6 s on 8 vCPUs (AMD EPYC).", "HSE06-D3(BJ) single point of a molecule in the DFT code, with a search for lower electronic states (4 atoms): 11 s on 8 vCPUs (AMD EPYC).", "ωB97M-V single point of a molecule in the DFT code, with a search for lower electronic states (4 atoms): 28 s on 8 vCPUs (AMD EPYC).", "HSE06-D3(BJ) single point, with a search for lower electronic states (72 atoms): 13 s on one H200.", "ωB97M-V single point, with a search for lower electronic states (72 atoms): 29 s on one H200.", "rev-vdW-DF2 single points on 3 structures in the DFT code, with a search for lower electronic states (76 atoms): 171 s on 16 vCPUs (AMD EPYC).", "RPBE single points on 3 structures in the DFT code, with a search for lower electronic states (76 atoms): 97 s on 16 vCPUs (AMD EPYC).", "HSE06-D3(BJ) single points on 3 structures in the DFT code, with a search for lower electronic states (76 atoms): 43 s on one H100.", "ωB97M-V single points on 3 structures in the DFT code, with a search for lower electronic states (76 atoms): 105 s on one H100.", "r²SCAN+rVV10 force constants by finite differences in the DFT code, 4 runs (72 to 76 atoms): 252 to 622 s each on 16 vCPUs (AMD EPYC).", "r²SCAN+rVV10 force constants by finite differences in the DFT code (4 atoms): 40 s on 8 vCPUs (AMD EPYC).", "single points of a molecule or a capped cluster in HSE06-D3(BJ), ωB97M-V, r²SCAN+rVV10, in a triple-zeta basis, in the DFT code, 7 runs (4 to 27 atoms): 5 to 81 s each on 8 vCPUs (AMD EPYC, Intel Xeon).", "CCSD(T) of a molecule or a capped cluster in a triple-zeta basis, with MP2 in a quadruple-zeta one, in the DFT code, 6 runs (23 to 27 atoms): 88 to 657 s each on 16 vCPUs (AMD EPYC, Intel Xeon).", "CCSD(T) of a molecule or a capped cluster in a triple-zeta basis, with MP2 in a quadruple-zeta one, in the DFT code (4 atoms): 3 s on 8 vCPUs (AMD EPYC)."]}